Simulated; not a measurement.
{"formula": "HfZrO4", "space_group": "I4_1md", "property": "effective masses", "method": {"name": "r²SCAN without spin–orbit coupling or phonons, as the bare bands' conductivity masses, averaged over each edge's carriers at 300 K", "program": "The DFT code and BoltzTraP2 26.3.1", "known_error": "In our tests against HSE06 with spin–orbit coupling, r²SCAN's mean masses were 8% off for the electrons of 12 semiconductors and 13% off for the holes of nine, which were mostly too light."}, "notes": ["A carrier's mass is the harmonic mean over directions.", "The distance to the next band is the least at one k-point, among the states within 0.1 eV of the edge.", "Coordinates of k are in the reciprocal axes of the conventional cell.", "The remaining notes are on the crystal's structure and ground state.", "The gap in r²SCAN is typically 20 to 30% too narrow, by our tests."], "structure": {"cell": {"a": 7.178, "c": 10.43}, "sites": [["Hf", "8b", 0, 0.2498, 0], ["Zr", "8b", 0, 0.2502, 0.501], ["O", "4a", 0, 0, 0.1514], ["O", "4a", 0, 0, 0.4016], ["O", "4a", 0, 0, 0.6531], ["O", "4a", 0, 0, 0.9029], ["O", "16c", 0.2482, 0.2489, 0.8488]], "relaxed_in": "r²SCAN", "starting_structure": "a calculated one from the Alexandria database"}, "values": {"electron_mass_mₑ": 1.0, "electron_masses_by_direction_mₑ": {"in the ab plane": 0.8, "along c": 2.1}, "electron_density_of_states_mass_mₑ": 1.1, "effective_density_of_conduction_states_at_300_K_per_cm3": 2.7e+19, "conduction_bottom_at": "Γ", "distance_to_the_next_conduction_band_eV": 0.15, "hole_mass_mₑ": 2.0, "hole_masses_by_direction_mₑ": {"in the ab plane": 3.1, "along c": 1.2}, "hole_density_of_states_mass_mₑ": 9.8, "effective_density_of_valence_states_at_300_K_per_cm3": 7.7e+20, "valence_top_at": "zone-boundary point k = (0, 0, 1)", "distance_to_the_next_valence_band_eV": 0.0}, "ground_state": {"method": "r²SCAN", "program": "dft", "energy_above_hull_meV_per_atom": 37, "magnetic_order": "none"}, "notes_on_the_results": {"notes": ["Two bands meet at the valence top."]}, "run_times": {"this_property": ["r²SCAN single point with band energies, 6 runs (24 atoms, 75 k-points): from 15 s (bands at 27 k-points) to 74 s (bands at 320 k-points) on 16 vCPUs (AMD EPYC), summing to 4.6 min.", "BoltzTraP2, band interpolation and Boltzmann transport (24 atoms, 15 bands, 452 irreducible k-points): 21 s on 4 vCPUs (AMD EPYC).", "Together these used 76 vCPU-minutes."]}}